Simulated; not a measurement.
{"formula": "LuOCl", "space_group": "R-3m", "property": "orbital make-up of the electronic states", "method": {"name": "r²SCAN+rVV10, with Löwdin's projections of the states", "program": "our DFT code", "known_error": "In our tests on 61 crystals, our DFT code and VASP agreed within 0.05 eV on a centre and 1 point on a share nine times in ten, but another choice of orbitals often changes a share by 10 to 60% of itself, and typically moves a centre by 0.1 eV, or by 0.3 for an early metal's d and 0.7 for a metal's p."}, "notes": ["Our DFT code projects the states on free atoms' orbitals, made orthogonal by Löwdin's method, and our own script averages over energy, so counts and shares are approximate.", "A shell's centre is the mean energy of the middle 80% of its filled states, over all its element's atoms, and its marks are the means around their 10% and 90% points. Its count includes its share of the bonds, so a formally empty shell has one too.", "What a shell has below the lowest energy that is counted, as in the 2s bands of N, O and F, is left out, so its count can be short.", "Energies are from the valence-band top, and states are counted down to −12 eV. A shell may have gaps between its marks, so its centre is a mean and needn't be a level. Weight in a distant band can pull a mark far out, and the centre too.", "The shares of the highest filled and the lowest empty state are means over any states that are degenerate with them. Those within 0.3 eV can differ, since a flatter band nearby can outweigh that state.", "The rest of the states lies in shells that aren't named, such as most elements' outer s, or in no orbital, as between the atoms. Most metals' empty p shells aren't projected on, so their neighbours' counts and shares take in part of that weight.", "The d shell of Lu is wide enough to take in part of the neighbours' states, so its weight in the filled states can be too high.", "r²SCAN puts Lu's filled 4f levels too high, so their centre is too shallow, and their share of the highest filled states can be too high.", "These states are calculated without spin–orbit coupling, which would split Lu 4f.", "The remaining notes are on the crystal's structure and ground state.", "The gap in r²SCAN+rVV10 is typically 20 to 30% too narrow, by our tests."], "caution": "The crystal's structure or ground state is in some doubt; see the notes after the results.", "structure": {"cell": {"a": 3.685, "c": 27.727}, "sites": [["Lu", "6c", 0, 0, 0.2172], ["O", "6c", 0, 0, 0.1366], ["Cl", "6c", 0, 0, 0.3877]], "relaxed_in": "r²SCAN+rVV10", "starting_structure": "a calculated one from the Alexandria database"}, "values": {"filled_shells": {"Lu 5d": {"electrons_per_atom": 1.3, "centre_eV": -2.52, "lower_mark_eV": -3.7, "upper_mark_eV": -0.9}, "Lu 4f": {"electrons_per_atom": 14.0, "centre_eV": -1.88, "lower_mark_eV": -2.3, "upper_mark_eV": -1.4}, "O 2p": {"electrons_per_atom": 4.9, "centre_eV": -2.1, "lower_mark_eV": -3.5, "upper_mark_eV": -0.5}, "Cl 3p": {"electrons_per_atom": 5.4, "centre_eV": -1.67, "lower_mark_eV": -3.0, "upper_mark_eV": -0.6}}, "shares_within_0.3_eV_of_the_valence_band_top_percent": {"O 2p": 51, "Cl 3p": 36, "Lu 4f": 9, "Lu 5d": 2, "the rest": 1}, "shares_within_0.3_eV_of_the_conduction_band_bottom_percent": {"Lu 5d": 81, "O 2p": 12, "Cl 3p": 4, "the rest": 3}, "shares_of_the_highest_filled_state_percent": {"O 2p": 53, "Cl 3p": 36, "Lu 4f": 8, "Lu 5d": 1, "the rest": 2}, "shares_of_the_lowest_empty_state_percent": {"Lu 5d": 82, "O 2p": 11, "Cl 3p": 4, "the rest": 2}}, "ground_state": {"method": "r²SCAN+rVV10", "program": "our DFT code", "energy_above_hull_meV_per_atom": 0, "magnetic_order": "none"}, "notes_on_the_results": {"notes": ["The remaining notes are on the crystal's structure and ground state.", "Learned potentials relaxed some other structures of this formula and put them higher, and DFT didn't calculate them, so one may still be lower."]}, "run_times": {"this_property": ["Our DFT code, r²SCAN+rVV10 single point with density of states (6 atoms, 8×8×8 k-mesh, 18×18×18 k-mesh for the density of states): 13 s on 16 vCPUs (AMD EPYC)."]}}